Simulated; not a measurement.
{"formula": "RbAmO3", "space_group": "Pm-3m", "property": "effective masses", "method": {"name": "r²SCAN without spin–orbit coupling or phonons, as the bare bands' conductivity masses, averaged over each edge's carriers at 300 K", "program": "The DFT code and BoltzTraP2 26.3.1", "known_error": "We have no test on magnets or on f bands, whose masses depend strongly on the functional."}, "notes": ["The distance to the next band is the least at one k-point, among the states within 0.1 eV of the edge.", "The moments are held in their order, which a real crystal may have lost at 300 K. Another order, even of nearly the same energy, can halve or double a heavy mass.", "In reality an actinide's 5f bands are much changed by spin–orbit coupling and by correlation, which are left out, so the figures for any edge that is made of them are only a rough guide.", "The remaining notes are on the crystal's structure and ground state.", "Nearly all the compounds of Am from which the hull is built are copies of like elements' compounds, so a missing competing phase is likelier than usual.", "A partly filled 5f shell has several states in r²SCAN, and a calculation can end in one that is up to 0.1 eV per atom above the lowest, with another gap and another ranking of the magnetic orders. In our tests against measurement, r²SCAN bound trivalent americium too weakly, by about 0.8 eV for each Am atom, and tetravalent by 0.4. So it can make americium divalent where it really isn't.", "r²SCAN puts the filled 5f levels of americium too high and the empty ones too low, so the real gap may be much wider than r²SCAN's, as it was by 1.5 to 2 eV in our tests of three dioxides.", "With spin–orbit coupling a gap in r²SCAN is usually too narrow, so it needn't be nearer the real one than the gap without.", "r²SCAN can choose the wrong magnetic order, or give one to a crystal that really has none."], "caution": "Some of these results are doubtful; see the notes after them.", "structure": {"cell": {"a": 4.271}, "sites": [["Rb", "1a", 0, 0, 0], ["Am", "1b", 0.5, 0.5, 0.5], ["O", "3c", 0, 0.5, 0.5]], "relaxed_in": "r²SCAN", "starting_structure": "a guess, made by putting other elements into another crystal's structure, with its cell estimated from like compounds, by learned potentials and a fit to DFT's volumes"}, "values": {"electron_mass_mₑ": 2.9, "electron_density_of_states_mass_mₑ": 8.8, "effective_density_of_conduction_states_at_300_K_per_cm3": 6.6e+20, "distance_to_the_next_conduction_band_of_its_spin_eV": 0.0, "hole_mass_mₑ": 1.9, "hole_density_of_states_mass_mₑ": 4.8, "effective_density_of_valence_states_at_300_K_per_cm3": 2.6e+20, "distance_to_the_next_valence_band_of_its_spin_eV": 0.32}, "ground_state": {"method": "r²SCAN", "program": "dft", "energy_above_hull_meV_per_atom": 18, "magnetic_order": "antiferromagnetic"}, "notes_on_the_results": {"notes": ["The gap of these bands, 1.02 eV, is well under HSE06's, 2.40, so their edges may be other states than the real ones, or have other shapes.", "The magnetic cell is twice as large as the crystal's primitive cell. That folds the bands, so the next band can be the same one, brought from another wavevector.", "The remaining notes are on the crystal's structure and ground state.", "The ground state's moments on americium are the spins alone, without the orbital moments that spin–orbit coupling brings. The real moments on americium, and their order, may be quite different, or they may vanish."]}, "run_times": {"this_property": ["r²SCAN single point with band energies, 2 runs (10 atoms, 6×6×6 k-mesh, spin-polarised): 18 s (bands at 1 k-point) and 23 s (bands at 20 k-points) on 4 vCPUs (Intel Xeon).", "r²SCAN single point with band energies, 4 runs (10 atoms, 6×6×6 k-mesh, spin-polarised): from 7 s (bands at 124 k-points) to 26 s (bands at 320 k-points) on 16 vCPUs, summing to 74 s.", "BoltzTraP2, band interpolation and Boltzmann transport (10 atoms, 12 bands, 359 irreducible k-points): 11 s on 4 vCPUs (AMD EPYC).", "Together these used 23 vCPU-minutes."]}}